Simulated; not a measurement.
{"film": "amorphous In–Ga–Zn oxide (In:Ga:Zn = 1:1:2)", "defect": "one H in an oxygen vacancy", "method": "Plane-wave PAW DFT in VASP 6.6.1, with the potentials In_d, Ga_d_GW, Zn, O and H, at 450 eV, in a periodic amorphous cell of about 72 metal atoms, made self-consistent at the one k-point (¼, ¼, ¼). Each run begins with a rough one in PBEsol, which in a charged cell gives a BRMIX warning, as it starts from neutral atoms. Every run is a single point at a structure that r²SCAN relaxed in our DFT code, in a cell that a learned potential had quenched. A defect's structure is a minimum from a search about one site. It needn't be the lowest there, nor its charge the stable one. The cell has one defect for about 100 O, and a uniform background cancels any charge. Its O are matched to the perfect film's by the least movement, which also names any vacant site, and a distance from the defect is from the nearest of that site and its H. r²SCAN and LAK are meta-GGAs, and HSE06 is a screened hybrid. A shift is a core electron's binding energy, as XPS sees it, less its element's mean in the perfect cell. An initial-state shift has no hole, and is that of the depth of r²SCAN's 1s level, for the metals too. A shift with the hole comes from the cost in total energy of taking an electron from one atom's O 1s, In 3d, Ga 2p or Zn 2p shell and out of the cell, while the valence electrons relax, without spin, and the atoms and the other core electrons are held. That cost less the 1s level's depth is set against its mean over eight O, or two atoms of that metal, drawn at random from the perfect cell, and the difference is added to the initial-state shift. A defect's cell is aligned with the perfect one on the levels of the half of the atoms that lie furthest from the defect. The atoms described are any hydroxyl's O, the nearest metal to any H on metal and, where electrons are trapped, the nearby metal or pair of metals whose spheres gain most s electrons in r²SCAN. Beside an H, those must also match the metals that hold the electrons in our DFT code. If that leaves no O or no metal, the most changed one is added, which is that within 4 Å whose 1s level the defect moves most, up or down. In, Ga and Zn count as bonded to O within 2.65, 2.35 and 2.5 Å, and to H within 2.45, 2.2 and 2.25, and H to O within 1.3.", "film's_making": "The film is modelled by 8 cubic, periodic and stoichiometric cells of 162 atoms, with no surface and no hydrogen of their own. A learned potential cooled each from a melt, at 30 K/ps from 1,900 to 700 K, at no pressure. Most compositions were cooled more slowly, but those like this one then tend to crystallise. r²SCAN relaxed the cells to zero pressure, though a cube keeps a shear stress of about 1 GPa, and aged them: it put a vacancy (neutral, and +2) or a proton at each O, or a hydride beside each metal atom, relaxed, undid that and relaxed again, and kept any form that was over 0.04 eV lower with no O–O or metal–metal bond. A wider search can still find lower ones. A sputtered or ALD film isn't made so, and its structure may differ.", "known_errors": "An initial-state shift can have the wrong sign beside a defect: in our first 450 or so defects, r²SCAN's hole added 0.4 to 1.0 eV at a hydroxyl, and took 0.3 to 1.0 eV from a metal with trapped electrons, 0.2 ± 0.1 from a hydride's metal and 0.1 ± 0.2 from an O beside a vacancy. Beside a charged defect that was alone, with no free carriers, the shifts would be roughly 0.2 eV higher for each positive charge and lower for each negative one, which can be 100% of them, and that isn't added. The few drawn atoms leave the zero of the shifts with a hole unsure by about 0.04 eV, or 8% of a shift of 0.5 eV. In five defects' cells, a cutoff of 600 eV or four k-points moved r²SCAN's shifts by at most 0.01 eV, or 2% of their mean size. Between gases, such shifts were within about 5% of those of PySCF with all electrons, though each metal had only two or three gases. No larger cell was tried, and no second code has repeated a film.", "lab_check": "Against hydroxyls' measured O 1s shifts in eight crystalline hydroxides and oxyhydroxides, r²SCAN's were 14% (0.16 eV) off on average, mostly too small, which passes our bar of 25%. LAK's and HSE06's were 12% off. In amorphous InGaZnO₄, ZnGa₂O₄ and ZnAl₂O₄, seven separations of O 1s from a metal's line, less the same in that metal's own oxide, were 92% (0.23 eV) off in r²SCAN, which misses that bar, though the sources themselves scatter by 0.1 to 0.3 eV. The shifts of metal–metal bonds in GaSe and InSe had the right sign and were 33% too small, but are too few for a test. No shift at a vacancy or a hydride was checked.", "series": "XPS shifts: single H atoms in oxygen vacancies in amorphous In–Ga–Zn oxide (In:Ga:Zn = 1:1:2)", "cell": {"name": "cell 7, site 108", "atoms_with_no_defect": "In18 Ga18 Zn36 O90", "side_Å": 12.91, "film's_density_g/cm³": 5.67}, "charge": "+1", "hydrogen_is": "H on metal", "metals_about_the_vacant_site_in_the_perfect_film": "GaZn2", "atoms_within_4_Å_of_the_defect_or_described_below,_by_their_numbers_in_this_cell,_xyz_in_Å": "the vacant site: -0.26 -0.01 0.35; H 161: 0.00 0.00 0.00; Ga 35: -0.20 -1.13 -1.19; Zn 52: -0.14 1.86 -0.08; Zn 58: -1.35 0.95 2.40; O 90: -0.98 -0.25 -2.63; O 120: -1.70 2.10 -1.10; O 85: -0.67 2.55 1.70; O 84: 1.39 -1.86 -1.82; O 153: -1.30 -2.53 -0.82; O 86: 1.51 2.70 -0.45; O 143: 3.11 -0.49 0.32; O 101: 1.32 -1.50 2.70; Ga 18: -2.45 0.71 -2.00; Zn 67: -2.61 -2.41 0.79; O 160: -1.25 -0.47 3.57; O 106: -3.45 -0.35 -0.83; Zn 48: 2.42 -2.10 1.22; Ga 21: -0.29 -2.07 3.20; In 5: 3.25 1.50 -0.62; O 72: -3.17 1.50 1.91; O 140: -1.33 -3.06 2.06; O 121: 2.64 1.13 -2.63; Zn 51: 2.06 0.01 3.53", "about_this_form": ["The perfect film here is a lower form of the cell, to which the search for this defect led, though the drawn atoms are the first form's."], "atoms": [{"line": "O 1s of atom 85", "is": "the most changed O within 4 Å", "neighbours_(and_how_many_O_each_metal_has)": "Zn at 1.88 Å (3 O), Zn at 1.88 Å (3 O), Zn at 1.99 Å (3 O), In at 2.28 Å (5 O)", "from_the_defect_Å": 2.93, "in_the_perfect_film": "Zn at 1.85 Å (3 O), Zn at 2.02 Å (4 O), Zn at 2.02 Å (4 O), In at 2.14 Å (5 O)", "moved_from_there_Å": 0.03, "initial-state_shift_in_r²SCAN_eV": 0.77, "of_which_the_change_from_the_perfect_film_eV": 0.85, "shift_with_the_hole_eV": {"r²SCAN": 0.74, "LAK": 0.71, "HSE06": 0.75}}, {"line": "Ga 2p of atom 35", "is": "the nearest metal to an H on metal", "neighbours": "O at 1.82, 1.85 and 1.86 Å; H at 1.65 Å; nearest metal Ga at 3.01 Å", "from_the_defect_Å": 1.65, "in_the_perfect_film": "O at 1.82, 1.83, 1.87 and 1.89 Å; nearest metal Ga at 3.00 Å", "moved_from_there_Å": 0.14, "initial-state_shift_in_r²SCAN_eV": 0.56, "of_which_the_change_from_the_perfect_film_eV": 0.67, "shift_with_the_hole_eV": {"r²SCAN": 0.35, "LAK": 0.37, "HSE06": 0.38}}], "other_atoms_within_4_Å": {"columns": "the atom (and its neighbours), its distance from the defect in Å, its initial-state shift in r²SCAN, and the change in that from the perfect film, in eV", "rows": ["Zn 52 (3 O and 1 H, was 4 O) 1.87 0.66 1.10", "Zn 58 (3 O, was 4 O) 2.51 1.44 1.40", "O 90 (Ga2Zn) 2.81 0.34 0.16", "O 120 (GaZn2) 2.92 -0.01 0.29", "O 84 (InGa2) 2.95 0.67 0.15", "O 153 (InGaZn) 2.96 -0.04 0.18", "O 86 (InGaZn) 3.13 0.14 0.18", "O 143 (In2Zn) 3.17 -0.72 0.05", "O 101 (GaZn2) 3.20 -0.10 0.11", "Ga 18 (4 O) 3.24 0.14 0.14", "Zn 67 (4 O) 3.38 0.03 0.07", "O 160 (Ga2Zn) 3.40 0.89 0.56", "O 106 (InGaZn) 3.42 0.36 0.14", "Zn 48 (4 O) 3.42 -0.19 0.04", "Ga 21 (4 O) 3.52 -0.04 0.17", "In 5 (6 O) 3.63 -0.17 0.03", "O 72 (In2Zn2) 3.63 0.13 0.28", "O 140 (GaZn2) 3.65 -0.26 0.08", "O 121 (In2Ga) 3.90 -0.07 0.04", "Zn 51 (4 O) 3.94 -0.09 -0.03"]}, "initial-state_shifts_in_r²SCAN_of_the_cell's_89_O": {"mean_change_from_the_perfect_film_of_the_13_within_4_Å_eV": 0.24, "greatest_eV": {"here": 0.89, "at_the_same_sites_in_the_perfect_film": 0.7}, "number_over_+0.8_eV": {"here": 1, "at_the_same_sites_in_the_perfect_film": 0}}, "rough_addition_to_the_shifts_beside_the_defect_if_it_were_alone,_with_no_background_or_free_carriers,_as_a_point_charge_in_the_film's_calculated_static_permittivity_eV": 0.23, "mean_seconds_for_one_hole_on_16_vCPUs,_with_the_last_two_starting_from_r²SCAN's_orbitals": {"the start in PBEsol": 229, "r²SCAN": 344, "LAK": 411, "HSE06": 2266}, "run_times": ["r²SCAN ground state, with core levels and field gradients, in VASP, 2 runs (162 atoms): 663 to 785 s each on 16 vCPUs (AMD EPYC).", "single points with a core hole in r²SCAN, then LAK, then HSE06, in VASP, 2 runs (162 atoms): 2,780 to 3,724 s each on 16 vCPUs (AMD EPYC).", "LAK ground state, with core levels and field gradients, in VASP (162 atoms): 675 s on 16 vCPUs (Intel Xeon).", "HSE06 ground state, with core levels and field gradients, in VASP (162 atoms): 2,379 s on 16 vCPUs (Intel Xeon)."]}